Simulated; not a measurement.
{"formula": "C4H5O3F3", "space_group": "P-1", "property": "band gap under pressure", "method": {"name": "r²SCAN+rVV10, from cells of slightly less and more volume with the shape and atoms relaxed, at 0 K", "program": "dft", "known_error": "In our tests of r²SCAN on nine mostly stiff crystals without moments, the gap's dE/d ln V was on average 1.0 eV from the measured one and its dE/dP 7 meV per GPa, though a soft crystal's error per GPa can be many times that."}, "notes": ["Its molecules, chains or layers are only weakly bound to one another, so the modulus, and any slope per GPa, is rough.", "The remaining notes are on the crystal's structure and ground state.", "In a crystal of molecules, the gap in r²SCAN+rVV10 was typically 35 to 45% narrower than by G₀W₀ in our tests."], "caution": "Some of these results are doubtful; see the notes after them.", "values": {"gap_slope_with_pressure_meV_per_GPa": -70.5, "gap_slope_with_log_volume_eV": 0.93, "least_direct_gap_slope_with_log_volume_eV": 0.83, "hydrostatic_bulk_modulus_GPa": 13.1}, "structure": {"cell": {"a": 5.794, "b": 5.874, "c": 9.326, "alpha": 95.69, "beta": 92.08, "gamma": 116.98}, "sites": [["C", "2i", 0.0562, 0.1794, 0.3593], ["C", "2i", 0.165, 0.7206, 0.8405], ["C", "2i", 0.2112, 0.8824, 0.714], ["C", "2i", 0.374, 0.1666, 0.7684], ["H", "2i", 0.2371, 0.6325, 0.5635], ["H", "2i", 0.278, 0.2291, 0.8497], ["H", "2i", 0.3544, 0.1265, 0.3317], ["H", "2i", 0.4004, 0.2769, 0.6777], ["H", "2i", 0.4375, 0.8014, 0.1845], ["O", "2i", 0.1428, 0.3172, 0.4747], ["O", "2i", 0.1755, 0.0727, 0.2844], ["O", "2i", 0.3482, 0.805, 0.6151], ["F", "2i", 0.0159, 0.4692, 0.7919], ["F", "2i", 0.0476, 0.7865, 0.9456], ["F", "2i", 0.3911, 0.745, 0.8997]], "relaxed_in": "r²SCAN+rVV10", "starting_structure": "a measured one from the Crystallography Open Database"}, "ground_state": {"method": "r²SCAN+rVV10", "program": "dft", "energy_above_hull_meV_per_atom": 188, "band_gap_eV": 5.43, "magnetic_order": "none"}, "notes_on_the_results": {"notes": ["With 2% less and more volume (steps of 0.02 in ln V), and the shape and atoms relaxed, the pressure changes by +0.29 and −0.24 GPa, which is a bulk modulus of 13.1 GPa. Each 1% of volume changes a by 0.12%, b by 0.37% and c by 0.40%, and the angles too.", "The r²SCAN+rVV10 gap changes by −19 meV when squeezed and by +18 meV when stretched, so dE/d ln V is 0.93 eV and dE/dP is −70.5 meV per GPa.", "The least direct gap changes by −17 meV when squeezed and by +16 meV when stretched, so its dE/d ln V is 0.83 eV and its dE/dP is −63.6 meV per GPa.", "A slope of under 1 eV in the volume is within the method's error, so even its sign is unsure.", "The remaining notes are on the crystal's structure and ground state.", "Its volume ends 6% smaller than in the measured structure from which it began. The calculation leaves out thermal and zero-point expansion."]}, "run_times": {"this_property": ["r²SCAN+rVV10 relaxation in a fixed cell, 11 runs (30 atoms, 144 k-points): from 20 s (1 step) to 79 s (10 steps) on 16 vCPUs (Intel Xeon), summing to 8.9 min.", "r²SCAN+rVV10 single point with band energies, 3 runs (30 atoms, 40 k-points, bands at 96 k-points): 12 to 17 s each on 16 vCPUs (Intel Xeon), summing to 45 s.", "Together these used 2.6 vCPU-hours."]}}